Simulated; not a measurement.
{"formula": "Sr2PdAu4Ge3", "space_group": "P-4m2", "property": "electric field gradients and quadrupole couplings", "method": {"name": "r²SCAN", "program": "dft", "known_error": "In our tests on 74 crystals, 83 quadrupole couplings of various elements lay typically 10% from the measured ones, and within 25% four times in five, though small ones can be far off."}, "notes": ["Spin–orbit coupling is left out, which can move the gradients at and beside Au. In our tests it moved some heavy elements' by next to nothing, and Bi's in Bi₂Se₃ by over half."], "caution": "Some of these results are doubtful; see the notes after them.", "structure": {"cell": {"a": 4.461, "c": 10.756}, "sites": [["Sr", "2g", 0, 0.5, 0.2461], ["Pd", "1a", 0, 0, 0], ["Au", "1c", 0.5, 0.5, 0.5], ["Au", "1d", 0, 0, 0.5], ["Au", "2g", 0, 0.5, 0.861], ["Ge", "1b", 0.5, 0.5, 0], ["Ge", "2g", 0, 0.5, 0.6284]], "relaxed_in": "r²SCAN", "starting_structure": "a calculated one from the Alexandria database"}, "values": {"sites": null}, "ground_state": {"method": "r²SCAN", "program": "dft", "energy_above_hull_meV_per_atom": 79, "magnetic_order": "none"}, "notes_on_the_results": {"notes": ["The gradients are for atoms at rest. Vzz is the tensor's principal value of largest size, in 10²¹ V/m², and η its asymmetry. C_Q is the size of eQVzz/h, for ¹⁹⁷Au, which has spin 3/2 and Q = +547 mb (Stone, IAEA, INDC(NDS)-0833, 2021). A site's number counts its element's sites in the structure's order. None is given as a value, since a gradient at Au didn't settle.", "The gradient at Au1 didn't settle, since its Vzz of about −0.46 changes by 0.15 on a coarser mesh of k-points.", "At Au2, Vzz = −1.03 along c and η = 0, so ¹⁹⁷Au has C_Q = 13.7 MHz and its NQR line at 6.83 MHz.", "At Au3, Vzz = −10.5 along c (towards a neighbouring Ge) and η = 0.96, so ¹⁹⁷Au has C_Q = 139 MHz and its NQR line at 79.2 MHz.", "By Löwdin's projections, Au2's d orbitals hold 9.60 electrons, and dxy + dx²−y² − (dxz + dyz)/2 − dz² is +0.02, with z along the axis of Vzz; Au3's d orbitals hold 9.60 electrons, and dxy + dx²−y² − (dxz + dyz)/2 − dz² is +0.04, with z along the axis of Vzz. These counts move charge from anions to cations, so they compare only between sites with like neighbours, and to about 0.03 electron. A positive imbalance makes Vzz more positive, but uneven p orbitals, which aren't counted, often outweigh it.", "Vzz at other sites: Sr +0.71, Pd +2.43, Ge1 −2.52, Ge2 +0.28.", "At another element's site that isn't called unsure, a coarser mesh of k-points may change the gradient by up to a quarter, or by 0.04 × 10²¹ V/m² where it is small."]}, "run_times": {"this_property": ["r²SCAN single point with electric field gradients (10 atoms, 1,960 k-points, 800 eV cutoff): 66 s on 16 vCPUs (AMD EPYC).", "r²SCAN single point with electric field gradients (10 atoms, 864 k-points, 800 eV cutoff): 4.0 min on 4 vCPUs (Intel Xeon).", "r²SCAN single point (10 atoms, 384 k-points): 59 s on 4 vCPUs (Intel Xeon).", "Together these used 38 vCPU-minutes."]}}